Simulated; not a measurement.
{"material": "amorphous SiO₂/largely crystalline HfO₂ with an oxide layer of 50% Mg and 50% W, at 3.6×10¹⁴ cations/cm²", "family": "thinner and thicker dipole layers between amorphous silica and largely crystalline hafnia", "design": {"dopant": "Mg", "codopant": "W", "share": 50, "cations": 4}, "added_cations_1e14_per_cm2": {"Mg": 1.81, "W": 1.81}, "method": "Learned potentials made this structure. NEP89 quenched the two films, and PET-MAD relaxed them, and then, with every mass set to 25 u, melted the middle of the stack at 5000 K, held it at 3200 K for 4.5 ps, cooled it to 1400 K in 9 ps and then to 100 K, and relaxed it. r²SCAN at 500 eV (PAW, Γ point, dipole correction) then relaxed it for up to 12 steps, towards 0.12 eV/Å. Atoms tagged 0 stayed where the potentials put them, and those tagged 2 moved as one body. The undoped stacks' and crystalline oxides' values were calculated beforehand in the DFT code, with the same PAW files. A threshold shift is the vacuum step of a blank, which is the same stack with a layer of HfO₂, less this stack's. The blank's layer has as many cations as this one. What HSE06 adds to the blank is taken from a blank with eight. No cell was tested for whether bonds still join the silica to the hafnia.", "check_against_measurements": "At this dose the method failed its check. With La, Al and Y, mean shifts from the blank were 0.165 V off, where predicting no shift gives 0.166, though the three came out in the measured order. From the stack with no layer, which wasn't the check's zero, they were 0.05 V off. The measured values were interpolated or scaled from other doses, and the other elements and quantities are unchecked at this one. Measured with Mg alone, in other stacks: −0.2 V (Ritzenthaler et al., ICICDT 2015) and −0.5 V (Sato et al., VLSI Symposium 2008), both at unknown doses. No measured shift was compared for W.", "limits": "There is no silicon channel, gate metal or fixed charge, and the layer was put at the interface by hand. The potentials have no explicit long-range electrostatics. PET-MAD's energies favour large dipoles more than r²SCAN's do, so it probably exaggerates differences between layers. The slab's free faces can set its gap. The melt's height is fixed by an assumed volume for each oxide, which the added thickness mostly repeats.", "note": "This is one small glass. Its step scatters from glass to glass by 0.6 to 1.2 V, depending on the layer, so only the mean of many is a prediction. A state's shares are as the DFT code divides it among the atoms, and another division would give other shares.", "zero_of_the_shifts": "The blank only adds HfO₂ to HfO₂, which should shift nothing, yet its vacuum step lies 0.21 ± 0.05 V from that of the stack with no layer, for an unknown cause. So the zero of these shifts is unsure by about that much, and those from the blank were mostly more negative than the measured ones.", "threshold_shift_of_all_cells_V": {"mean": -0.209, "standard_error": 0.069, "cells": 128, "mean_from_the_stack_with_no_layer": 0.004}, "r2SCAN": {"vacuum_step_hafnia_less_silica_eV": -1.495, "slab_gap_eV": 3.394, "highest_filled_state_shares": {"O": 0.96, "Si": 0.0, "Hf": 0.04, "Mg": 0.0, "W": 0.0}, "lowest_empty_state_shares": {"O": 0.38, "Si": 0.01, "Hf": 0.07, "Mg": 0.01, "W": 0.54}, "threshold_shift_V": 0.124, "largest_force_left_eV_per_angstrom": 0.087, "dopants": {"Mg": {"effective_coordination_number": 3.86, "oxygen_bond_angstrom": 1.983, "share_of_its_oxygens_on_Si": 0.33, "share_of_its_oxygens_on_Hf": 0.78}, "W": {"effective_coordination_number": 4.78, "oxygen_bond_angstrom": 1.86, "share_of_its_oxygens_on_Si": 0.18, "share_of_its_oxygens_on_Hf": 0.64}}, "Si_O_Si_bridges": 40, "oxygens_on_one_Si": 16, "O_O_bonds": 0}, "structure_from_the_learned_potentials": {"cell_angstrom": [10.5, 10.5, 28.0], "elements": "O O O O O O O O O Si O O Si Si O Si Si Si O O O O O O O Si O O O O O Si O O O O O O O O O O Si Si Si O Si O O O Si O O O Si Si O O Si Si Si O Si O Si Si O O Si O Si Si O Hf O O O O O O O Hf Hf O O O Hf Hf O Hf O O O Hf Hf O Hf O O O Hf O O O O O O Hf O O O O Hf O O Hf O Hf Hf O O O O Hf O Hf O O O O O Hf O Hf Hf O Hf Hf O Hf O Hf O O O Mg O O O W O W O O O Mg", "tags": "100100010010101110101101110110001101111000110010000000101110111110110000222121121221112121122211111112121211212221111122122112111222221221222122111111111111", "positions_angstrom": [[4.476, 2.925, 8.807], [7.977, 2.748, 6.927], [0.426, 9.484, 7.509], [2.403, 2.801, 10.245], [2.584, 2.646, 5.799], [4.185, 0.449, 6.26], [9.515, 9.741, 5.322], [1.847, 6.166, 9.992], [2.039, 4.202, 7.826], [7.746, 1.691, 8.122], [9.812, 4.001, 13.499], [6.371, 1.012, 7.665], [3.221, 1.889, 9.158], [0.568, 9.525, 5.883], [4.197, 3.722, 17.788], [5.086, 4.376, 9.392], [0.412, 5.155, 13.202], [9.56, 9.828, 8.297], [5.98, 1.687, 12.056], [1.297, 8.131, 5.385], [8.725, 6.224, 10.045], [3.771, 0.488, 9.796], [8.597, 4.931, 5.685], [8.269, 8.043, 11.776], [7.361, 2.146, 9.622], [3.765, 7.258, 13.635], [0.085, 3.268, 6.297], [8.632, 5.514, 15.314], [5.148, 4.304, 11.04], [8.351, 9.051, 7.541], [9.152, 0.88, 8.127], [5.559, 10.349, 6.918], [7.132, 3.545, 13.815], [10.272, 6.327, 12.253], [2.138, 6.81, 7.561], [1.558, 4.38, 12.372], [9.591, 9.37, 9.83], [8.433, 2.7, 11.781], [1.051, 1.705, 12.052], [9.245, 4.48, 8.269], [2.243, 1.184, 7.952], [7.773, 6.522, 7.636], [8.796, 6.519, 11.609], [2.409, 7.508, 10.783], [9.147, 3.828, 6.761], [1.614, 5.299, 5.502], [8.352, 3.904, 12.853], [8.038, 7.598, 5.3], [1.598, 0.23, 5.55], [6.657, 4.666, 8.896], [1.607, 3.85, 6.307], [4.051, 5.562, 8.819], [10.165, 6.702, 6.665], [6.602, 9.758, 5.778], [7.365, 1.67, 11.152], [1.216, 6.734, 6.226], [3.408, 2.685, 12.741], [7.198, 10.017, 14.11], [4.48, 9.496, 9.625], [2.69, 1.112, 6.382], [6.401, 9.92, 15.569], [3.008, 7.0, 12.224], [8.865, 9.463, 11.258], [1.396, 8.697, 11.171], [2.078, 2.917, 11.849], [8.066, 5.465, 8.817], [4.027, 5.735, 14.223], [7.725, 0.101, 11.223], [8.619, 6.443, 6.264], [5.19, 9.317, 8.15], [2.451, 5.576, 8.574], [8.099, 9.102, 5.929], [5.686, 3.768, 20.883], [4.217, 7.268, 22.27], [2.921, 2.022, 22.645], [3.075, 6.117, 16.771], [5.363, 9.018, 22.696], [6.575, 5.633, 19.108], [2.553, 3.673, 16.022], [8.216, 3.77, 20.693], [0.676, 5.897, 14.658], [6.803, 5.518, 21.174], [1.552, 2.021, 21.17], [1.001, 10.23, 14.299], [9.598, 5.512, 19.218], [5.44, 9.472, 10.918], [1.554, 9.02, 21.168], [2.57, 7.27, 18.438], [0.114, 2.018, 22.697], [7.951, 0.277, 18.501], [9.615, 9.527, 18.349], [2.922, 9.023, 22.643], [2.92, 5.524, 22.644], [4.216, 0.268, 22.273], [9.275, 3.658, 18.578], [3.366, 10.284, 13.013], [5.191, 3.42, 12.839], [5.126, 8.076, 13.349], [5.703, 5.416, 16.678], [7.705, 3.724, 17.341], [5.407, 9.948, 12.814], [2.967, 7.27, 20.686], [7.069, 8.898, 18.975], [5.361, 5.518, 22.696], [4.904, 10.457, 15.099], [8.171, 5.521, 22.65], [9.57, 1.561, 18.482], [2.836, 9.993, 15.124], [0.436, 3.771, 20.884], [1.562, 8.935, 19.077], [0.438, 7.27, 20.883], [0.115, 9.02, 22.696], [9.467, 7.27, 22.276], [5.024, 3.54, 14.952], [1.652, 2.009, 19.021], [6.035, 3.846, 18.473], [9.535, 8.144, 14.998], [1.397, 10.3, 12.358], [4.215, 3.767, 22.274], [8.217, 0.27, 20.691], [6.257, 8.421, 16.132], [8.173, 2.022, 22.651], [8.218, 7.269, 20.692], [2.115, 3.729, 18.113], [1.933, 5.488, 19.095], [6.804, 2.02, 21.176], [4.409, 7.814, 18.269], [1.944, 0.021, 16.828], [7.88, 5.367, 12.278], [2.966, 0.27, 20.687], [5.688, 0.27, 20.884], [9.469, 0.268, 22.274], [0.438, 0.27, 20.88], [1.552, 5.521, 21.17], [6.237, 7.351, 17.782], [5.363, 2.019, 22.7], [6.804, 9.019, 21.173], [0.8, 0.233, 18.402], [5.69, 7.269, 20.883], [9.466, 3.769, 22.277], [8.172, 9.022, 22.649], [9.451, 7.412, 18.883], [2.964, 3.77, 20.689], [0.114, 5.52, 22.698], [0.283, 3.893, 17.404], [9.293, 9.885, 14.233], [7.228, 0.312, 16.644], [8.406, 7.059, 17.272], [9.842, 9.981, 12.408], [9.865, 6.662, 15.842], [2.92, 8.077, 14.776], [3.973, 4.78, 15.897], [6.785, 2.011, 19.082], [3.49, 8.231, 9.802], [0.469, 7.099, 17.334], [7.059, 4.361, 15.585]]}, "structure_after_r2SCAN": {"cell_angstrom": [10.5, 10.5, 28.0], "elements": "O O O O O O O O O Si O O Si Si O Si Si Si O O O O O O O Si O O O O O Si O O O O O O O O O O Si Si Si O Si O O O Si O O O Si Si O O Si Si Si O Si O Si Si O O Si O Si Si O Hf O O O O O O O Hf Hf O O O Hf Hf O Hf O O O Hf Hf O Hf O O O Hf O O O O O O Hf O O O O Hf O O Hf O Hf Hf O O O O Hf O Hf O O O O O Hf O Hf Hf O Hf Hf O Hf O Hf O O O Mg O O O W O W O O O Mg", "tags": "100100010010101110101101110110001101111000110010000000101110111110110000222121121221112121122211111112121211212221111122122112111222221221222122111111111111", "positions_angstrom": [[4.476, 2.916, 8.779], [7.977, 2.748, 6.927], [0.426, 9.484, 7.509], [2.422, 2.727, 10.243], [2.584, 2.646, 5.799], [4.185, 0.449, 6.26], [9.515, 9.741, 5.322], [1.831, 6.115, 9.987], [2.039, 4.202, 7.826], [7.746, 1.691, 8.122], [9.894, 3.874, 13.414], [6.371, 1.012, 7.665], [3.248, 1.857, 9.146], [0.568, 9.525, 5.883], [4.365, 3.351, 17.714], [5.085, 4.364, 9.377], [0.502, 5.021, 13.142], [9.56, 9.828, 8.297], [6.029, 1.61, 12.057], [1.297, 8.131, 5.385], [8.776, 6.263, 9.993], [3.803, 0.457, 9.781], [8.597, 4.931, 5.685], [8.414, 7.97, 11.814], [7.355, 2.097, 9.634], [3.956, 6.936, 13.542], [0.085, 3.268, 6.297], [8.744, 5.297, 15.249], [5.158, 4.257, 11.015], [8.351, 9.051, 7.541], [9.152, 0.88, 8.127], [5.559, 10.349, 6.918], [7.202, 3.488, 13.725], [10.37, 6.204, 12.21], [2.138, 6.81, 7.561], [1.669, 4.268, 12.347], [9.655, 9.356, 9.829], [8.524, 2.529, 11.761], [1.152, 1.585, 12.112], [9.245, 4.48, 8.269], [2.243, 1.184, 7.952], [7.773, 6.522, 7.636], [8.902, 6.442, 11.567], [2.46, 7.405, 10.8], [9.147, 3.828, 6.761], [1.614, 5.299, 5.502], [8.438, 3.788, 12.761], [8.038, 7.598, 5.3], [1.598, 0.23, 5.55], [6.657, 4.666, 8.896], [1.607, 3.85, 6.307], [4.051, 5.562, 8.819], [10.165, 6.702, 6.665], [6.602, 9.758, 5.778], [7.388, 1.56, 11.146], [1.216, 6.734, 6.226], [3.504, 2.555, 12.718], [7.293, 9.713, 14.088], [4.478, 9.455, 9.619], [2.69, 1.112, 6.382], [6.542, 9.511, 15.556], [3.174, 6.776, 12.133], [8.946, 9.411, 11.27], [1.434, 8.529, 11.313], [2.164, 2.793, 11.852], [8.066, 5.465, 8.817], [4.276, 5.38, 14.087], [7.74, -0.018, 11.211], [8.619, 6.443, 6.264], [5.19, 9.317, 8.15], [2.451, 5.576, 8.574], [8.099, 9.102, 5.929], [5.907, 3.268, 20.853], [4.438, 6.769, 22.24], [3.142, 1.522, 22.615], [3.276, 5.833, 16.642], [5.584, 8.518, 22.666], [6.766, 5.132, 19.074], [2.692, 3.358, 15.991], [8.437, 3.27, 20.663], [0.794, 5.718, 14.604], [7.024, 5.018, 21.144], [1.773, 1.522, 21.14], [1.114, 9.943, 14.328], [9.814, 4.99, 19.187], [5.447, 9.376, 10.902], [1.774, 8.52, 21.138], [2.78, 6.812, 18.396], [0.335, 1.518, 22.667], [8.142, -0.221, 18.482], [9.794, 9.029, 18.381], [3.143, 8.523, 22.613], [3.141, 5.024, 22.614], [4.437, -0.232, 22.243], [9.415, 3.156, 18.529], [3.474, 10.085, 13.06], [5.242, 3.372, 12.81], [5.278, 7.826, 13.262], [5.864, 5.067, 16.643], [7.861, 3.294, 17.258], [5.504, 9.733, 12.816], [3.187, 6.77, 20.656], [7.214, 8.459, 18.969], [5.582, 5.018, 22.666], [5.033, 10.061, 15.163], [8.392, 5.021, 22.62], [9.765, 1.071, 18.464], [2.973, 9.609, 15.107], [0.657, 3.271, 20.854], [1.744, 8.43, 19.057], [0.658, 6.771, 20.853], [0.336, 8.52, 22.666], [9.688, 6.77, 22.246], [5.156, 3.164, 14.947], [1.875, 1.51, 18.996], [6.21, 3.374, 18.421], [9.647, 7.958, 15.092], [1.483, 10.178, 12.418], [4.436, 3.268, 22.244], [8.438, -0.23, 20.661], [6.431, 8.001, 16.107], [8.394, 1.522, 22.621], [8.439, 6.769, 20.662], [2.282, 3.239, 18.08], [2.157, 5.006, 19.033], [7.025, 1.52, 21.146], [4.61, 7.382, 18.289], [2.099, -0.464, 16.84], [7.994, 5.24, 12.153], [3.187, -0.23, 20.657], [5.909, -0.23, 20.854], [9.69, -0.231, 22.244], [0.659, -0.23, 20.85], [1.773, 5.022, 21.14], [6.42, 6.918, 17.757], [5.584, 1.519, 22.67], [7.025, 8.52, 21.143], [0.973, -0.255, 18.414], [5.911, 6.769, 20.852], [9.687, 3.269, 22.247], [8.393, 8.522, 22.618], [9.707, 6.901, 18.891], [3.185, 3.27, 20.659], [0.335, 5.02, 22.668], [0.452, 3.342, 17.39], [9.387, 9.657, 14.242], [7.436, -0.14, 16.618], [8.585, 6.648, 17.318], [9.901, 9.974, 12.421], [9.987, 6.411, 15.812], [3.089, 7.716, 14.689], [4.14, 4.425, 15.852], [7.013, 1.556, 19.04], [3.453, 8.217, 9.792], [0.641, 6.657, 17.299], [7.238, 4.083, 15.56]]}, "run_times": ["melt and quench of 2 cells with the learned potential PET-MAD, 64 runs (156 atoms): 2,168 to 6,032 s each on 4 vCPUs (AMD EPYC, Intel Xeon).", "r²SCAN relaxation, 128 runs (156 atoms): 76 to 901 s each on 16 vCPUs (AMD EPYC, Intel Xeon).", "HSE06 single point, 4 runs (156 atoms): 387 to 695 s each on 16 vCPUs (AMD EPYC)."]}